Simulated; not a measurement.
{"material": "amorphous Nb₅₅Si₃₈Bi₇ oxide", "family": "optical oxide films and glasses", "design": {"base": "Nb", "second": "Bi", "second_percent": 7, "third": "Si", "third_percent": 38, "fourth": null, "fourth_percent": 0}, "nominal_atomic_percent": {"Bi": 2.16, "Nb": 16.98, "O": 69.14, "Si": 11.73}, "method": "One cell of this glass, which learned potentials quenched from the melt and DFT then relaxed. One cell's values scatter about the glass's. Springs kept the hot anions from pairing. So fast a quench leaves more disorder than a real glass has, and the composition may really crystallise or unmix. VASP then calculated the cells in r²SCAN+rVV10 at one k-point, without spin. A cell counts as relaxed if no force is over 0.15 eV/Å. A learned potential proposes how the ions follow a strain or a field, and directions in which it slides are pinned. That can leave one cell's modulus a fifth too high. The moduli are Voigt's averages, an upper bound. Neighbours are counted within 1.32 times the cation's usual distance to its three nearest anions, and their means are over the cations. The mean bond length averages each kind of bond's median. The formation energy is from the elements' crystals and molecules, whose runs had their own cutoff and k-meshes, with no correction. The electrons' responses are plain r²SCAN's. The spectrum is of independent electrons on a finer mesh, with the empty bands raised by HSE06's shift. Tauc's line is fitted where α is 30,000 to 200,000 per cm, and no gap is given where it ends well below the cells' lowest transitions. The index is at 633 nm, from ε∞ in a finite field, with that spectrum's dispersion.", "check_against_measurements": {"summary": "Against measurements on dense films and bulk glasses of oxides and oxynitrides, this method's mean error, and its root-mean-square error in a change, were: density 1% low and 5% (45 cases); Young's modulus 18% low and 21% (29 cases); index 1% high and 3% (34 cases); dielectric constant κ 3% low and 37% (76 cases); Tauc gap 13% low and 23% (31 cases, and 1 with no value). Over amorphous materials of all sorts, they were 1% high and 2% for 50 bond lengths, and 1% high and 13% for 53 coordination numbers. No formation energy or thermal conductivity was compared.", "properties": {"density": {"bar": "met", "least_change_taken_as_resolved": "12%"}, "Young's modulus": {"bar": "missed, with an error in a change of 21% (23% among films), against a bar of 11% and 64% for predicting no change", "least_change_taken_as_resolved": "26%"}, "refractive index": {"bar": "missed, with an error in a change of 4.1% among films, against a bar of 3.5% and 19% for predicting no change", "least_change_taken_as_resolved": "7%"}, "dielectric constant κ": {"bar": "missed, with an error in a change of 37% (45% among films), against a bar of 15% and 90% for predicting no change", "least_change_taken_as_resolved": "57%"}, "Tauc gap": {"bar": "missed, with an error in a change of 23%, against a bar of 9% and 39% for predicting no change", "least_change_taken_as_resolved": "26%"}, "mean bond length": {"bar": "missed, with an error in a change of 2.7% among films, against a bar of 2% and 22% for predicting no change", "least_change_taken_as_resolved": "4%"}, "mean coordination number": {"bar": "missed, with an error in a change of 13% (15% among films), against a bar of 10% and 69% for predicting no change", "least_change_taken_as_resolved": "17%"}}}, "atoms_in_the_cell": {"Bi": 2, "Nb": 16, "O": 67, "Si": 12}, "density_g_per_cm3": 3.679, "youngs_modulus_gpa": 57.939, "mean_coordination": 4.933, "mean_bond_length_angstrom": 1.859, "formation_energy_ev_per_atom": -2.796, "bulk_modulus_gpa": 39.395, "shear_modulus_gpa": 23.085, "failures": [], "structure_from_the_learned_potential": {"cubic_cell_side_angstrom": 11.475, "positions_angstrom": {"Bi": [[9.486, 2.383, 1.17], [3.402, 6.146, 1.721]], "Nb": [[5.77, 3.89, 10.518], [7.607, 9.733, 9.935], [0.13, 5.173, 11.421], [4.005, 2.077, 8.054], [2.522, 6.933, 9.306], [5.367, 5.368, 7.379], [6.188, 1.403, 3.738], [8.441, 5.639, 6.622], [8.145, 1.152, 9.435], [3.554, 2.094, 0.393], [1.997, 11.279, 9.726], [6.541, 4.282, 2.188], [5.525, 7.09, 10.171], [11.44, 4.273, 5.39], [1.184, 3.63, 2.563], [3.81, 3.428, 4.616]], "O": [[3.208, 9.302, 2.014], [2.477, 10.093, 11.106], [6.763, 11.113, 4.545], [1.021, 5.425, 1.711], [10.892, 6.622, 10.226], [6.167, 8.708, 9.249], [4.842, 3.904, 8.509], [7.153, 2.034, 5.289], [7.241, 2.289, 2.461], [4.28, 6.665, 8.287], [1.698, 3.632, 4.71], [6.739, 6.487, 6.618], [1.879, 5.446, 8.264], [9.886, 5.404, 0.791], [5.449, 5.721, 2.243], [8.804, 10.749, 8.944], [1.859, 1.241, 10.745], [3.101, 4.32, 2.975], [1.043, 10.772, 1.763], [4.396, 4.848, 5.886], [3.498, 2.468, 6.345], [0.28, 4.063, 9.853], [10.323, 6.575, 3.126], [11.038, 8.65, 4.516], [5.829, 1.703, 7.533], [6.747, 9.006, 2.685], [1.786, 6.176, 10.841], [9.164, 6.988, 5.478], [7.097, 4.052, 6.975], [0.321, 3.664, 7.161], [4.447, 2.236, 10.193], [5.106, 3.096, 0.94], [7.808, 9.714, 0.36], [7.084, 4.44, 0.333], [0.186, 11.199, 4.216], [5.599, 3.65, 3.841], [6.226, 7.66, 0.359], [8.444, 1.81, 7.642], [1.235, 1.722, 2.75], [2.109, 9.421, 4.457], [0.586, 9.898, 6.526], [11.415, 3.339, 0.933], [9.447, 1.459, 10.692], [0.161, 6.137, 5.313], [8.686, 8.081, 9.841], [1.703, 8.457, 8.526], [2.396, 3.39, 0.797], [10.314, 0.744, 2.151], [10.626, 8.3, 8.133], [5.651, 11.453, 2.468], [4.606, 5.416, 10.912], [10.988, 3.743, 3.588], [3.35, 0.257, 8.514], [4.248, 1.677, 4.056], [0.383, 10.623, 8.972], [9.535, 4.318, 5.786], [6.477, 5.641, 9.308], [3.275, 7.222, 3.541], [6.762, 0.045, 10.112], [4.689, 9.476, 4.153], [7.128, 2.773, 9.794], [3.78, 7.835, 10.429], [9.3, 6.067, 8.198], [3.399, 0.426, 1.268], [2.314, 2.85, 8.66], [8.175, 5.084, 2.774], [8.51, 7.475, 1.579]], "Si": [[2.538, 10.519, 1.215], [9.206, 6.123, 2.061], [9.884, 7.274, 9.179], [0.623, 9.806, 4.913], [1.191, 3.977, 8.506], [7.158, 2.385, 6.84], [5.97, 10.198, 3.461], [7.312, 8.479, 1.284], [3.329, 8.817, 3.591], [0.388, 9.306, 8.0], [0.291, 0.386, 2.723], [10.526, 7.146, 4.599]]}}, "structure_relaxed_by_dft": {"cubic_cell_side_angstrom": 11.436, "positions_angstrom": {"Bi": [[9.439, 2.404, 1.195], [3.346, 6.165, 1.707]], "Nb": [[5.759, 3.893, 10.464], [7.524, 9.73, 9.91], [0.118, 5.142, 11.356], [4.012, 2.046, 8.045], [2.487, 6.917, 9.253], [5.345, 5.377, 7.345], [6.176, 1.411, 3.715], [8.412, 5.642, 6.589], [8.124, 1.165, 9.397], [3.57, 2.052, 0.404], [2.026, 11.183, 9.69], [6.485, 4.283, 2.178], [5.484, 7.096, 10.148], [11.37, 4.216, 5.353], [1.183, 3.597, 2.524], [3.764, 3.391, 4.603]], "O": [[3.213, 9.237, 2.041], [2.492, 10.013, 11.083], [6.748, 11.099, 4.569], [1.016, 5.409, 1.685], [10.817, 6.62, 10.232], [6.064, 8.717, 9.224], [4.807, 3.903, 8.463], [7.133, 2.064, 5.263], [7.25, 2.284, 2.441], [4.243, 6.661, 8.264], [1.685, 3.582, 4.685], [6.708, 6.492, 6.561], [1.849, 5.438, 8.201], [9.836, 5.312, 0.8], [5.41, 5.731, 2.212], [8.72, 10.714, 8.883], [1.922, 1.197, 10.697], [3.073, 4.307, 2.947], [1.035, 10.694, 1.755], [4.39, 4.813, 5.859], [3.52, 2.419, 6.32], [0.256, 4.047, 9.785], [10.287, 6.54, 3.108], [11.072, 8.597, 4.479], [5.849, 1.703, 7.532], [6.791, 8.976, 2.704], [1.782, 6.104, 10.777], [9.166, 6.994, 5.477], [7.072, 4.065, 6.966], [0.293, 3.616, 7.122], [4.451, 2.244, 10.155], [5.114, 3.075, 0.946], [7.813, 9.729, 0.369], [7.071, 4.451, 0.328], [0.198, 11.166, 4.202], [5.566, 3.626, 3.814], [6.2, 7.691, 0.36], [8.46, 1.838, 7.609], [1.237, 1.695, 2.712], [2.151, 9.434, 4.5], [0.554, 9.887, 6.52], [11.412, 3.305, 0.886], [9.405, 1.454, 10.67], [0.173, 6.074, 5.291], [8.582, 8.057, 9.803], [1.689, 8.481, 8.515], [2.418, 3.355, 0.78], [10.262, 0.724, 2.142], [10.563, 8.291, 8.141], [5.671, 11.404, 2.47], [4.588, 5.405, 10.896], [10.934, 3.72, 3.533], [3.376, 0.221, 8.48], [4.21, 1.659, 4.0], [0.354, 10.624, 8.974], [9.472, 4.312, 5.734], [6.442, 5.649, 9.264], [3.238, 7.176, 3.597], [6.713, 0.085, 10.101], [4.715, 9.417, 4.16], [7.128, 2.799, 9.742], [3.725, 7.785, 10.431], [9.264, 6.041, 8.178], [3.395, 0.398, 1.307], [2.316, 2.835, 8.61], [8.119, 5.081, 2.778], [8.508, 7.442, 1.52]], "Si": [[2.542, 10.45, 1.23], [9.17, 6.088, 2.045], [9.807, 7.259, 9.17], [0.643, 9.786, 4.912], [1.182, 3.955, 8.447], [7.16, 2.401, 6.817], [5.993, 10.153, 3.483], [7.324, 8.477, 1.277], [3.336, 8.771, 3.628], [0.351, 9.308, 7.998], [0.283, 0.362, 2.697], [10.521, 7.109, 4.579]]}}, "run_times": ["melt and quench on the learned potential PET-MAD-S 1.6 (with VASP's single points, to correct its pressure), 6 runs (97 to 104 atoms): 6,384 to 11,569 s each on 4 vCPUs (AMD EPYC).", "r²SCAN+rVV10 relaxation in VASP, 6 runs (97 to 104 atoms): 627 to 2,889 s each on 16 vCPUs (AMD EPYC, Intel Xeon).", "r²SCAN response to a field in VASP, with no result: 6,718 s on 16 vCPUs (Intel Xeon).", "r²SCAN+rVV10 elastic constants in VASP, 6 runs (97 to 104 atoms): 944 to 1,423 s each on 16 vCPUs (AMD EPYC, Intel Xeon).", "HSE06 levels in VASP, 4 runs (97 to 104 atoms): 254 to 413 s each on 16 vCPUs (AMD EPYC, Intel Xeon).", "r²SCAN optical spectrum in VASP, 4 runs (97 to 104 atoms): 914 to 1,332 s each on 16 vCPUs (AMD EPYC).", "r²SCAN response to a field in VASP, 3 runs (97 to 104 atoms): 3,254 to 6,627 s each on 16 vCPUs (AMD EPYC).", "r²SCAN response to a field in VASP (again, by damped steps, as the Born charges had missed their sum rule), 2 runs (97 to 100 atoms): 4,919 to 4,959 s each on 16 vCPUs (AMD EPYC).", "r²SCAN+rVV10 force constants in VASP, 3 runs (97 to 104 atoms): 721 to 1,517 s each on 16 vCPUs (AMD EPYC, Intel Xeon)."]}